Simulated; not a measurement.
{"formula": "Y12Cu6In", "space_group": "Im-3", "property": "electric field gradients and quadrupole couplings", "method": {"name": "r²SCAN", "program": "dft", "known_error": "In our tests on 74 crystals, 83 quadrupole couplings of various elements lay typically 10% from the measured ones, and within 25% four times in five, though small ones can be far off."}, "notes": ["The gradients are for atoms at rest. Vzz is the tensor's principal value of largest size. A coupling is the size of eQVzz/h, for the isotope's tabulated quadrupole moment Q (Stone, IAEA, INDC(NDS)-0833, 2021).", "Spin–orbit coupling is left out, which can move the gradients at and beside In. In our tests it moved some heavy elements' by next to nothing, and Bi's in Bi₂Se₃ by over half."], "caution": "Some of these results are doubtful; see the notes after them.", "structure": {"cell": {"a": 9.885}, "sites": [["Y", "24g", 0, 0.188, 0.2993], ["Cu", "12e", 0.1225, 0, 0.5], ["In", "2a", 0, 0, 0]], "relaxed_in": "r²SCAN", "starting_structure": "a calculated one from the Alexandria database"}, "values": {"sites": {"Y": {"Vzz_1e21_V_per_m2": -3.45, "asymmetry": 0.38}, "Cu": {"Vzz_1e21_V_per_m2": 7.11, "asymmetry": 0.87, "Vzz_axis": "along ⟨100⟩", "isotope": "63Cu", "quadrupole_coupling_size_MHz": 37.8, "highest_NQR_line_MHz": 21.1}, "In": {"Vzz_1e21_V_per_m2": 0.0}}}, "ground_state": {"method": "r²SCAN", "program": "dft", "energy_above_hull_meV_per_atom": 0, "magnetic_order": "none"}, "notes_on_the_results": {"notes": ["By Löwdin's projections, Cu's d orbitals hold 9.68 electrons, and dxy + dx²−y² − (dxz + dyz)/2 − dz² is +0.02, with z along the axis of Vzz. These counts move charge from anions to cations, so they compare only between sites with like neighbours, and to about 0.03 electron. A positive imbalance makes Vzz more positive, but uneven p orbitals, which aren't counted, often outweigh it.", "At Y, a coarser mesh of k-points may change the gradient by up to a quarter, or by 0.04 × 10²¹ V/m² where it is small.", "Where the asymmetry is near 1, Vzz's sign and axis say little."]}, "run_times": {"this_property": ["r²SCAN single point with electric field gradients, 2 runs (19 atoms): 16 s (6×6×6 k-mesh) and 17 s (8×8×8 k-mesh) on 16 vCPUs (AMD EPYC).", "r²SCAN single point (19 atoms, 6×6×6 k-mesh): 8 s on 16 vCPUs (AMD EPYC).", "Together these used 11 vCPU-minutes."]}}